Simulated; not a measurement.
{"step": "CH2N* → HCN* + H*", "face": "Mo(110)", "about": "Part of a network of reactions for the thermal atomic layer deposition of Mo on itself. The slab was cut from the crystal at rev-vdW-DF2's lattice (a = 3.149 Å), and is 6.7 Å thick, with its lowest 50% of atoms held. In rev-vdW-DF2's tests of this slab with Cl, CO and an adatom, a finer k-mesh than the energies' moved an energy of adsorption by up to 0.03 eV (1.5%), a wider cell (where the site was the same) by 0.02 eV (0.8%), and more held layers by 0.02 eV (0.9%), where the percentages are of those energies' mean size. ", "method": "Plane-wave PAW DFT in our DFT code. rev-vdW-DF2 made the structures and vibrations, from starts that learned potentials proposed, and r²SCAN+rVV10, optB88-vdW and RPBE are single points on those structures. optB88-vdW is close kin to rev-vdW-DF2, so their agreement shows little, and RPBE has no dispersion, so it binds large fragments too weakly. A star marks what is adsorbed. Each fragment is alone in its cell on a clean face, where a film that grows is crowded and rough. Energies are electronic, with no zero-point energy unless they say so. The slab is Mo64, with its lowest 32 atoms held, in a cell of 1.12 nm² by 22.5 Å, with a dipole correction. Its k-mesh is 2×2 shifted for structures and 3×3 for energies, which are extrapolated from a Gaussian smearing of 0.2 eV. Each energy had a search for lower electronic states. rev-vdW-DF2's also tested for a magnet, and the other methods have spin only where it found one. Wavenumbers are with the slab held still, so by the reduced mass the stretch of a bond to one of its atoms is too low, by up to about half where that atom is much the lighter. Reactants and products are each at their lowest found, and apart, from runs that aren't among those timed here. Atoms count as bonded within 1.22 times the sum of their covalent radii plus 0.1 Å, and hollows of different stacking aren't told apart.", "search": "The learned potential PET-MAD began 18 scans and 40 guesses with the bonds half made, and refined the lowest, which it also tried at 24 other places. DFT tried 2 of the lowest paths, and a lower one may exist. Moves between sites and conformers are taken to be faster than the step. One calculator jumped between all these structures, which is the likely cause of any warning on its trajectory's energy.", "known_errors": ["Against 15 barriers of small molecules on Ru, Rh, Ir and NiAl, derived from measurements (three are those of functionals that match molecular beams, one of them RPBE), the mean absolute error was 0.41 eV (46% of the mean size) in rev-vdW-DF2, 0.50 (55%) in r²SCAN+rVV10, 0.35 (39%) in optB88-vdW and 0.16 (18%) in RPBE. On average rev-vdW-DF2 put the 7 from the gas 0.56 eV (77%) too low, the 5 splittings on the surface 0.29 eV (31%) too low and the 3 recombinations 0.28 eV (22%) too high. In rev-vdW-DF2, 29 differences between them of over 0.2 eV (0.87 on average) were 58% off, and 86% had the right sign. So rev-vdW-DF2 missed our pass mark (0.2 eV and 25%, with differences under 50% off and 85% right in sign). RPBE met it. Trends between faces are barely tested. No measured case had a halogen, a precursor or a large ligand, or was on Mo or a silicide.", "A random 162 steps were searched again on PET-MAD alone, about three times as hard and from another seed. In rev-vdW-DF2 its top was over 0.1 eV lower (about 14% of a typical barrier) in 24, and that much higher in 11. Only 10 of the lower ones were converged saddles that lead to the products, and those were at most 0.5 eV lower.", "As a test of the program alone, VASP made r²SCAN+rVV10 single points on the same structures for 1099 steps of smaller fragments without spin. Its barriers differed from our DFT code's by a mean 0.004 eV (0.6% of their mean size), and by at most 0.03."], "outcome": "The top is a saddle that was converged on DFT's forces, with a negative curvature along its mode. DFT relaxations from its two sides gave the structures before and after it. Those could stop at 0.05 eV/Å, so either may be a shelf and no true minimum.", "top_above_the_reactants_eV": {"rev-vdW-DF2": 0.38, "r²SCAN+rVV10": 0.31, "optB88-vdW": 0.48, "RPBE": 0.49, "range": "0.18 eV, 43% of their mean size (0.17 eV without RPBE)"}, "reaction_energy_eV": {"rev-vdW-DF2": -0.71, "r²SCAN+rVV10": -0.86, "optB88-vdW": -0.62, "RPBE": -0.59, "range": "0.27 eV, 39% of their mean size (0.24 eV without RPBE)", "signs": "agree"}, "rates": {"about": "By transition-state theory, at kT/h over the highest in free energy of the top and the two sides, with no tunnelling, diffusion or count of equivalent paths. Where two fragments meet, a constant is per site, and is to be multiplied by both coverages. The adsorbate's atoms vibrate harmonically on a rigid slab, with imaginary modes and those under 50 cm⁻¹ raised to that, which understates the entropy of what is loosely bound.", "°C": [200, 300, 400], "forward": {"rev-vdW-DF2_zero_point_change_to_the_top_eV": -0.16, "rev-vdW-DF2_prefactor_over_the_top_at_300_°C_per_s": "6.8e+12", "log10_rate_constant_per_s": {"rev-vdW-DF2": [10.4, 10.9, 11.2], "r²SCAN+rVV10": [11.2, 11.5, 11.8], "optB88-vdW": [9.3, 10.0, 10.5], "RPBE": [9.3, 9.9, 10.4], "range": [1.9, 1.6, 1.4], "range_without_RPBE": [1.9, 1.5, 1.3]}}, "backward": {"rev-vdW-DF2_zero_point_change_to_the_top_eV": -0.02, "rev-vdW-DF2_prefactor_over_the_top_at_300_°C_per_s": "1.3e+13", "log10_rate_constant_per_s": {"rev-vdW-DF2": [1.6, 3.7, 5.1], "r²SCAN+rVV10": [0.8, 3.0, 4.6], "optB88-vdW": [1.5, 3.5, 5.0], "RPBE": [1.7, 3.7, 5.2], "range": [0.9, 0.7, 0.6], "range_without_RPBE": [0.8, 0.7, 0.5]}}}, "in_rev-vdW-DF2": {"apart": {"CH2N*": "C to 1 Mo; N to 3 Mo", "HCN*": "C to 3 Mo; N to 3 Mo", "H*": "H to 3 Mo"}, "along_the_path": {"before": {"eV_against_the_top_on_the_structures_mesh": -0.33, "parting_C1–H3_Å": 1.12, "bonded": "C to 2 Mo; N to 3 Mo"}, "top": {"eV_against_the_top_on_the_structures_mesh": 0.0, "parting_C1–H3_Å": 1.35, "bonded": "C to 3 Mo; H to 2 Mo; N to 3 Mo"}, "after": {"eV_against_the_top_on_the_structures_mesh": -1.12, "parting_C1–H3_Å": 3.23, "bonded": "C to 3 Mo; H to 3 Mo; N to 3 Mo"}}, "at_the_top": {"bonds_to_the_slab_Å": {"C1–Mo(s)": [2.33, 2.35, 2.36], "H3–Mo(s)": [1.93, 2.17], "N4–Mo(s)": [2.04, 2.11, 2.16]}, "own_bonds_Å": {"C1–H2": 1.1, "C1–H3": 1.35, "C1–N4": 1.39}, "bader_charge_e": -1.29, "bader_charges_e": {"C1": -0.03, "H2": 0.08, "H3": -0.12, "N4": -1.23}, "work_function_eV": {"clean": 4.84, "with_it": 4.61}, "d_band_centre_of_the_bonded_atoms_when_clean_eV": -0.21, "largest_move_of_a_slab_atom_Å": 0.14, "wavenumbers_cm-1": "372i 215 271 334 430 483 825 932 1115 1147 1478 2963", "structure_Å": "C1 0.00 0.00 1.68; H2 0.24 -0.05 2.75; H3 -0.18 -1.32 1.46; N4 -1.07 0.80 1.30; Mo(s) -1.47 -0.93 0.08; Mo(s) 1.41 -0.92 0.05; Mo(s) 0.42 1.63 0.06; Mo(s) -2.42 1.73 0.08"}}, "run_times": ["a search for a fragment's poses with the learned potential PET-MAD (68 atoms): 83 s on 16 vCPUs (AMD EPYC).", "a search for a step's saddles with the learned potential PET-MAD (68 atoms): 593 s on 16 vCPUs (AMD EPYC).", "rev-vdW-DF2 search for a saddle and its ends in our DFT code, with the learned potential PET-MAD choosing the steps (68 atoms): 520 s on 16 vCPUs (AMD EPYC).", "rev-vdW-DF2 relaxation of a slab in our DFT code (64 atoms): 29 s on 16 vCPUs (AMD EPYC).", "rev-vdW-DF2 single point on a slab in our DFT code, with a search for lower electronic states, 3 runs (64 to 68 atoms): 19 to 242 s each on 16 vCPUs (AMD EPYC).", "r²SCAN+rVV10 single point on a slab in our DFT code, with a search for lower electronic states, 2 runs (64 to 68 atoms): 123 to 168 s each on 16 vCPUs (AMD EPYC).", "optB88-vdW single point on a slab in our DFT code, with a search for lower electronic states, 2 runs (64 to 68 atoms): 37 to 39 s each on 16 vCPUs (AMD EPYC).", "RPBE single point on a slab in our DFT code, with a search for lower electronic states, 2 runs (64 to 68 atoms): 29 to 32 s each on 16 vCPUs (AMD EPYC).", "rev-vdW-DF2 force constants of an adsorbate by finite differences in our DFT code (68 atoms): 396 s on 16 vCPUs (AMD EPYC)."]}